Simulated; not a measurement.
{"formula": "LiTlS", "space_group": "P4/nmm", "property": "doping limits", "method": {"name": "r²SCAN+rVV10 supercells of the charged native defects, at one k-point, corrected for their size, and set against HSE06's band edges", "program": "VASP 6.6.1, with our DFT code for the band edges and the permittivity, and pydefect 0.10.1 for the correction", "known_error": "Where two crystals' limits differed by 0.75 eV or more, the one with the lower value had reached the higher measured carrier density in 26 of 26 p-type pairs, mostly against three oxides, and 36 of 47 n-type ones, and in wide gaps the limits can be too hopeful by 0.7 eV or more."}, "notes": ["The limits are from vacancies of Li, Tl and S; interstitial Li, Tl and S; the antisites S on Li, S on Tl, Li on S and Tl on S. Net charges are in brackets, with any spin. With its electrons paired, each is taken at its usual charges, or, if it has none, at growing charges of both signs, up to one that is too great for it, and beyond 4 only as far as its ions' full charges lead. Unpaired electrons are tried where one of those states has a level for them. A listed state needn't be the defect's stable one anywhere in the gap, and at a high charge may include carriers that the host traps beside it. The supercell has 48 atoms, and its images lie 11.1 Å apart. There, at one mean-value k-point, away from Γ, VASP relaxed 58 defect structures with PBEsol, and then, with r²SCAN+rVV10, each defect's best at each charge that it held. A relaxation stops, often at its first step in the second functional, once it is predicted to gain under 4 meV more in the first or 8 meV in the second, and that gain is counted. One that runs out of steps may have up to 50 meV left. The size correction (after Kumagai and Oba) uses a static permittivity of 12 to 83 by axis.", "A limit is the Fermi level at which the first of these native defects costs nothing, and says nothing of whether a dopant dissolves or is shallow.", "The remaining notes are on the crystal's structure and ground state.", "The gap in r²SCAN+rVV10 is typically 20 to 30% too narrow, by our tests.", "With spin–orbit coupling a gap in r²SCAN+rVV10 is usually too narrow, so it needn't be nearer the real one than the gap without."], "caution": "Some of these results are doubtful; see the notes after them.", "structure": {"origin_choice": 2, "cell": {"a": 3.919, "c": 8.35}, "sites": [["Li", "2a", 0.75, 0.25, 0], ["Tl", "2c", 0.25, 0.25, 0.3427], ["S", "2c", 0.25, 0.25, 0.8288]], "relaxed_in": "r²SCAN+rVV10", "starting_structure": "a calculated one, made by putting other elements into a structure from the Materials Project or the Crystallography Open Database and relaxing it with the learned potential PET-OMat"}, "values": {"host_band_gap_eV": 1.51, "p_type_limit_above_valence_band_eV": -0.17, "n_type_limit_below_conduction_band_eV": -0.08, "growth_for_these_limits": "the best for each doping", "are_only_lower_bounds": true}, "ground_state": {"method": "r²SCAN+rVV10", "program": "our DFT code", "energy_above_hull_meV_per_atom": 34, "magnetic_order": "none"}, "notes_on_the_results": {"notes": ["Aligned by the mean electrostatic potential, HSE06's valence-band top lies 0.24 eV below r²SCAN+rVV10's, and its conduction-band bottom 0.06 eV above r²SCAN+rVV10's, whose gap is 1.21 eV with the supercell's settings. These values leave out spin–orbit coupling, which narrows the ground state's gap by 0.15 eV. The chemical potentials are bounded by the crystal's competing phases, calculated in our DFT code with r²SCAN+rVV10 at 0 K. Any lower form of its own formula is ignored. These energies put the crystal 34 meV per atom above its competing phases of other formulas, so it is taken as level with them, which narrows the chemical potentials' range or fixes them.", "p-type limit: −0.17 eV, counted from the valence-band top into the gap, and so inside the band. Only with the Fermi level there would interstitial Tl (3+) and S on Li (3+) cost nothing. By HSE06's edges that is too near the edge to tell whether p-type doping is hindered. This is with chemical potentials, counted from the elements at 0 K, of −2.19 eV for Li, −0.55 eV for Tl and −0.15 eV for S, in equilibrium with solid Li₂S from the Materials Project and solid Tl₂S from the Materials Project.", "In that growth, with the Fermi level at the valence-band top, the formation energies, in the order in which the donors would pin it, are 0.51 eV for interstitial Tl (3+), 0.51 eV for S on Li (3+), 0.58 eV for Tl on S (3+), 0.53 eV for the S vacancy (2+), 0.55 eV for interstitial Tl (2+, spin 1/2), 0.81 eV for S on Li (2+, spin 1/2), 0.43 eV for interstitial Li (+), 0.52 eV for interstitial Tl (+), 2.06 eV for Li on S (3+), 0.72 eV for S on Tl (+), 1.59 eV for Tl on S (2+, spin 1/2), 0.84 eV for S on Li (+), 2.93 eV for Li on S (2+, spin 1/2), 2.75 eV for Tl on S (+) and 4.17 eV for Li on S (+). Where a defect costs more at a greater charge, by these energies it never takes that charge with the Fermi level in the gap. Interstitial Tl (3+) has 2 S at 2.69 Å and 4 Tl at 2.91 to 3.13 Å, and 2 Tl atoms have moved 0.9 Å away from it.", "n-type limit: −0.08 eV, counted from the conduction-band bottom into the gap, and so inside the band. Only with the Fermi level there would the Li vacancy (−) cost nothing. By HSE06's edges that is too near the edge to tell whether n-type doping is hindered. This is with chemical potentials, counted from the elements at 0 K, of −1.64 eV for Li, 0.00 eV for Tl and −1.26 eV for S, in equilibrium with elemental Tl, solid Li₂S from the Materials Project and solid Tl₂S from the Materials Project.", "In that growth, with the Fermi level at the conduction-band bottom, the formation energies, in the order in which the acceptors would pin it, are 0.08 eV for the Li vacancy (−), 0.34 eV for the Tl vacancy (−), 2.09 eV for S on Li (3−), 1.81 eV for interstitial S (2−), 3.02 eV for Tl on S (3−), 2.76 eV for Tl on S (2−, spin 1/2), 3.07 eV for the S vacancy (2−), 1.73 eV for S on Li (−), 2.09 eV for interstitial S (−, spin 1/2), 4.84 eV for Li on S (2−, spin 1/2), 2.58 eV for Tl on S (−), 2.80 eV for the S vacancy (−, spin 1/2) and 4.48 eV for Li on S (−, spin 1). Where a defect costs more at a greater charge, by these energies it never takes that charge with the Fermi level in the gap. Around the Li vacancy (−), its 4 nearest S (at first 2.43 Å away) move about 0.15 Å outwards, and its 4 nearest Li (at first 2.77 Å away) move about 0.15 Å inwards.", "S on Tl (3+) and S on Tl (2+) are left out, since each doesn't hold that charge here, and takes electrons from the valence band or from distant atoms. S on Li (2−) and Li on S (3−) are left out, since each doesn't hold that charge here, and gives electrons to the conduction band or to distant atoms. Whether a defect holds a charge was tested only in PBEsol or r²SCAN, so a state that is left out might be held with the Fermi level between r²SCAN's band edge and HSE06's. Both limits lie beyond r²SCAN's own band edges, so such a state could pin the Fermi level sooner. A hole or an electron in a wide orbital that is made of a band's own states is taken to move with that band's edge from r²SCAN to HSE06. The formation energies above include that change, which is 0.49 eV for interstitial Tl (3+), 0.24 eV for interstitial Tl (2+, spin 1/2), 0.06 eV for the S vacancy (−, spin 1/2), 0.06 eV for Li on S (−, spin 1) and 0.12 eV for Li on S (2−, spin 1/2).", "A separate study of Tl on Li found a state at a charge of +2 that isn't counted here. In the same growth it would put the p-type limit at 0.32 eV, so the one that is given may be too hopeful."]}, "run_times": {"this_property": ["Our DFT code, r²SCAN single point, 2 runs (6 atoms): 5 s (64 k-points) and 7 s (294 k-points) on 4 vCPUs (Intel Xeon).", "Our DFT code, r²SCAN single point with band energies, 4 runs (6 atoms): from 5 s (64 k-points, bands at 20 k-points) to 8 s (64 k-points, bands at 64 k-points) on 4 vCPUs (Intel Xeon), summing to 24 s.", "Our DFT code, HSE06 single point with band energies (6 atoms, 128 k-points, bands at 4 k-points): 35 s on 16 vCPUs (Intel Xeon).", "Our DFT code, r²SCAN DFPT Γ-point phonons, permittivity and Born charges with their ground state (6 atoms, 128 k-points, further k-points of its own for the field's response): 31 s on 16 vCPUs (Intel Xeon).", "Our DFT code, r²SCAN DFPT Γ-point phonons with their ground state (6 atoms, 432 k-points): 33 s on 16 vCPUs (Intel Xeon).", "pydefect, finite-size charge corrections, 91 runs: 1 to 4 s each on 4 vCPUs, summing to 3.8 min.", "Its runs, timed or not, include those on the perfect crystal, and any on an element, but not those behind its hull of competing phases."]}}